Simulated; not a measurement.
{"formula": "Y5TeSe4", "space_group": "C2/m", "property": "optical response and colour of a metal", "method": {"name": "r²SCAN+rVV10", "program": "dft", "known_error": "In our tests on 21 metals, its reflectance near 633 nm missed the measured one by 4 percentage points in the median, but by 19 to 28 in copper, TiN and AuAl₂, and in an earlier test by 38 in VN."}, "notes": ["The spectrum is that of independent particles, without local fields or spin–orbit coupling. The free electrons' damping isn't calculated, but taken as 0.1 eV. The transitions between bands are smeared by 0.1 eV, and their lifetimes, which would smooth peaks and dips, are left out.", "A reflectance is a flat surface's at normal incidence, and the colour is that of its mirror reflection in daylight. They and ε are means over polarisations. The film is free-standing and has that mean ε, and the sunlight is AM1.5G. The sphere is far smaller than the wavelength, and a value for a range is a mean over photon energy. The dip is the lowest clear local minimum from 390 to 750 nm, and its place is only rough.", "The lowest plasmon is taken as the first energy at which ε₁ rises through zero with an ε₂ under 2, or under 5 if that zero is sharp. The strongest peak of energy loss can lie far higher. Over 8 eV ε₁ often grazes zero, so the plasmon can be many eV wide, and another zero could have counted. Its energy hasn't been tested against measurement."], "values": {"unscreened_plasma_energy_of_free_electrons_eV": 4.46, "least_unscreened_plasma_energy_over_polarisations_eV": 3.8, "polarisation_of_plasmon_and_onset": "in the direction in which the crystal conducts best", "lowest_plasmon_eV": 16.76, "interband_onset_eV": null, "reflectance_percent": {"450 nm": 16, "550 nm": 48, "633 nm": 66, "650 nm": 69}, "permittivity_at_633_nm": {"ε1": -4.8, "ε2": 3.2}, "dip_in_reflectance": {"wavelength_nm": 400, "reflectance_percent": 8}, "interband_ε2": {"0.5 eV": 68, "0.75 eV": 25, "1 eV": 11, "1.25 eV": 6.2, "1.5 eV": 4.3, "2 eV": 2.9, "3 eV": 1.6, "5 eV": 6.1}, "plasmonic_quality_−ε1/ε2_at_633_nm": 1.5, "colour_CIELAB": {"L*": 75, "a*": 4, "b*": 44, "C*": 44}, "sunlight_absorbed_by_an_opaque_piece_percent": 36, "daylight_through_a_10_nm_film_percent": 72, "width_of_hyperbolic_range_eV": 0.0, "absorption_of_a_small_sphere_in_water_um2_per_um3": {"400 to 700 nm": 46, "700 to 1350 nm": 7.0}, "mean_interband_ε2_from_800_to_2500_nm": 18}, "structure": {"cell": {"a": 13.646, "b": 4.109, "c": 10.114, "beta": 119.61}, "sites": [["Y", "2a", 0, 0, 0], ["Y", "4i", 0.2093, 0, 0.8148], ["Y", "4i", 0.3877, 0, 0.6077], ["Te", "2c", 0, 0, 0.5], ["Se", "4i", 0.2041, 0, 0.2942], ["Se", "4i", 0.4055, 0, 0.1066]], "relaxed_in": "r²SCAN+rVV10", "starting_structure": "a calculated one from the Alexandria database"}, "ground_state": {"method": "r²SCAN+rVV10", "program": "dft", "energy_above_hull_meV_per_atom": 33, "magnetic_order": "none"}, "notes_on_the_results": {"notes": ["The free electrons' plasma energy is 4.46 eV (4.8 at 53° from c, 4.7 along b and 3.8 at 24° from a). The plasmon is given for light polarised in the direction in which the crystal conducts best. That polarisation's ε₁ first rises through zero at 2.63 eV, but with an ε₂ of 2.3 that is too damped to count as a plasmon. With such a loss a zero counts only if its width is under a fifth of its energy, and this one's width is 1.00 eV. The lowest zero that is sharp, or has little loss, is the plasmon at 16.76 eV.", "Up to 8 eV, the mean ε₂ of the transitions between bands has a local peak of 8.4 at 5.8 eV. For light polarised in the direction in which the crystal conducts best, the ε₂ of the transitions between bands is already over 1 at 0.3 eV, the lowest energy that is looked at, so no onset is given. A clear window, in which it stays under 1 just above the plasmon, is looked for only where the plasmon lies under 5 eV.", "At 633 nm, depending on the polarisation, the reflectance runs from 63 to 69%, a contrast of 5 points by the unrounded values.", "Between 0.5 and 5 eV, a small sphere of it in water absorbs with its most prominent peak at 2.14 eV, where its cross-section for each volume is 76 μm² per μm³ and ε is −2.9 + 2.5i for the polarisation that absorbs most. The sphere's plasmon needs ε₁ near −3.5 and a small ε₂.", "From 7.08 eV to 7.49 eV, ε₁ is negative for one polarisation and positive for another, and that is the widest of several such stretches. But to count as hyperbolic it has to be larger in size than ε₂ in both, and no such range is 0.05 eV wide. Within that stretch it comes nearest at 7.37 eV, where ε is −0.32 + 7.6i along b and 0.27 + 7.0i at 47° from c."]}, "run_times": {"this_property": ["r²SCAN+rVV10 single point with independent-particle optics (10 atoms, 288 k-points, 164 bands, k·p interpolation between the k-points): 60 s on 16 vCPUs (AMD EPYC)."]}}